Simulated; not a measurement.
{"formula": "AgCdAsTe3", "space_group": "Cc", "property": "relaxed structure and formation energy", "method": {"name": "r²SCAN+rVV10", "program": "dft"}, "notes": ["The values with spin–orbit coupling rest on a further run, with no atom moved. All the others leave it out.", "The hull is built from a list of measured and predicted phases of these elements, in the same method. Most of those were relaxed by a learned potential and then loosely by DFT, which in a few left the potential's cell as it was.", "In our tests the cohesive energies of 22 transition metals missed by 0.4 eV per atom on average, and a compound carries its elements' errors in proportion.", "A label such as Te1 counts that element's sites, in the structure's order.", "The formation energy is relative to fcc Ag, hcp Cd, grey As and trigonal Te.", "Our list of phases has no other structure of this formula, so none was compared.", "r²SCAN+rVV10 puts Cu's and Ag's filled d levels too high, so such a compound's gap is typically 0.6 to 1.1 eV too narrow, and can close."], "structure": {"cell": {"a": 7.493, "b": 12.527, "c": 8.391, "beta": 116.32}, "sites": [["Ag", "4a", 0, 0.0191, 0], ["Cd", "4a", 0.0373, 0.3125, 0.551], ["As", "4a", 0.5005, 0.151, 0.523], ["Te", "4a", 0.3912, 0.3696, 0.1841], ["Te", "4a", 0.4161, 0.0094, 0.178], ["Te", "4a", 0.4628, 0.3016, 0.7314]], "relaxed_in": "r²SCAN+rVV10", "before_relaxation": {"source": "a calculated one from the Open Quantum Materials Database", "space_group": "Cc", "cell": {"a": 7.592, "b": 12.667, "c": 8.474, "beta": 115.65}, "sites": [["Ag", "4a", 0, 0.0205, 0], ["Cd", "4a", 0.0366, 0.3107, 0.552], ["As", "4a", 0.4987, 0.1486, 0.5213], ["Te", "4a", 0.3858, 0.3721, 0.1817], ["Te", "4a", 0.4097, 0.0112, 0.1746], ["Te", "4a", 0.4577, 0.2993, 0.7286]]}}, "values": {"formation_energy_eV_per_atom": -0.165, "energy_above_hull_meV_per_atom": 31, "cohesive_energy_eV_per_atom": 2.68, "band_gap_eV": 0.95, "gap_is_direct": false, "least_direct_gap_eV": 1.29, "density_g_per_cm3": 6.38, "volume_Å3_per_atom": 29.41, "magnetic_order": "none", "formation_energy_with_spin_orbit_eV_per_atom": -0.159, "band_gap_with_spin_orbit_eV": 0.89, "least_direct_gap_with_spin_orbit_eV": 1.18, "dimensions_of_bonding": 3, "is_polar": true, "nearest_neighbours_Å": {"As–Te": 2.62, "Ag–Te": 2.77, "Cd–Te": 2.79}, "neighbours": {"Ag": "5 Te (4 at 2.77 to 3.06 and 1 at 3.47 Å) [1 more Te at 4.01 Å]", "Cd": "4 Te at 2.79 to 2.96 Å [CdTe₄, with angles of 91 to 143°]", "As": "3 Te (1 at 2.62, 1 at 2.64 and 1 at 2.67 Å)", "Te1": "1 As at 2.64 Å, 2 Ag at 2.77 and 2.78 Å and 1 Cd at 2.96 Å", "Te2": "1 As at 2.62 Å, 1 Cd at 2.79 Å and 1 Ag at 2.80 Å", "Te3": "1 As at 2.67 Å, 2 Cd at 2.86 and 2.87 Å and 2 Ag at 3.06 and 3.47 Å"}, "lowest_mixture_of_other_formulas": [{"formula": "As2Te3", "space_group": "C2/m", "share_of_atoms": 0.417, "formation_energy_eV_per_atom": -0.007, "structure_is_from": "the Materials Project"}, {"formula": "CdTe", "space_group": "F-43m", "share_of_atoms": 0.333, "formation_energy_eV_per_atom": -0.517, "structure_is_from": "the Materials Project"}, {"formula": "Ag2Te", "space_group": "P2_1/c", "share_of_atoms": 0.25, "formation_energy_eV_per_atom": -0.081, "structure_is_from": "the Materials Project"}], "energy_above_that_mixture_meV_per_atom": 31}, "notes_on_the_results": {"notes": ["DFT reaches this structure both by itself and after a learned potential has taken the relaxation's first steps. No distortion of lower symmetry was looked for, except any that an order of spins or orbitals brings, so the crystal may be unstable against one.", "No moments survive from a start with parallel spins.", "The band gap is indirect, from a point near k = (0.12, 0, 0.22) to a point near k = (0.67, 0, −0.4). The least direct gap lies at a point near k = (0.08, 0, 0.11). Here k is in the reciprocal axes of the conventional cell."], "on_the_method": {"known_error": "On compounds with a large volume per atom in our tests, it missed measured formation enthalpies by 0.06 eV per atom and volumes by 1.7% on average. Its competing phases and elements may have used any of our builds. Put on one zero, their energies agreed within 0.13 meV per atom in nine of ten, but about one magnetic run in fifty ended in another state."}}, "run_times": {"relaxation_and_ground_state": ["The learned potential PET-MAD, first guess at the structure, which DFT may not use (12 atoms): 15 s on 4 vCPUs (AMD EPYC).", "r²SCAN+rVV10 single point, 3 runs (12 atoms, 3×3×3 k-mesh): from 8 s to 16 s (spin-polarised) on 4 vCPUs (AMD EPYC), summing to 39 s.", "r²SCAN+rVV10 single point (12 atoms, 5×5×5 k-mesh): 18 s on 16 vCPUs (Intel Xeon).", "r²SCAN+rVV10 relaxation, 2 runs (12 atoms, 3×3×3 k-mesh): 9 s (7 steps) and 56 s (8 steps) on 16 vCPUs.", "r²SCAN+rVV10 single point with band energies, 3 runs (12 atoms, 36 k-points): from 8 s (bands at 49 k-points) to 46 s (bands at 44 k-points) on 16 vCPUs, summing to 83 s.", "r²SCAN+rVV10+SOC single point with band energies (12 atoms, 3×3×3 k-mesh, bands at 14 k-points): 15 s on 16 vCPUs (AMD EPYC).", "Together these used 52 vCPU-minutes."]}}